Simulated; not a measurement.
{"material": "amorphous Ga₀.₈Ho₀.₂O₁.₅ on GaN", "family": "amorphous insulators on GaN and silicon carbide", "design": {"channel": "GaN", "host": "Ga", "guest": "Ho", "share": 0.2, "nitrogen": 0}, "what": "one cell of amorphous Ga₀.₈Ho₀.₂O₁.₅", "formula": "Ga37Ho9O69", "method": "Quenched from the melt with the learned potential PET-MAD, which also gave the vibrations, and relaxed with its cell in r²SCAN (our DFT code). The gap with vibrations is from one snapshot, so its difference from the gap at rest is noisy. A gap is at Γ. It passes over one filled level for every 20 anions, and up to as many empty ones that are spread over fewer than ten atoms. The optical permittivity is from r²SCAN in VASP.", "check_against_measurements": {"summary": "Barriers for holes were compared with 18 photoemission values from three groups, mostly of simple oxides on GaN. A change of insulator within one group's values was 0.63 eV off, against 1.03 eV for predicting no change, but among the metal oxides alone it was hardly better than predicting no change. Barriers for electrons failed the same check (1.6 eV off, no better than no change), and oxynitrides, the interface's own dipole and the other properties are unchecked.", "properties": {"barrier for holes": {"bar": "missed, with an error in a change of 0.63 eV, where 0.5 was allowed and predicting no change gives 1.03", "least_change_taken_as_resolved": "0.65 eV"}}, "failed": {"barrier for electrons": "an error in a change of 1.63 eV, against a bar of 0.50 and 1.60 for predicting no change"}}, "known_limit": "Against 12 measured cases on GaN and SiC, ten of this method's conduction edges were within about 0.8 eV, as often high as low. MgO's was about 3 eV too low, and that of an oxide of Al and Ti 1.5 eV too high. So a change in the barrier for electrons between insulators was no better than predicting none. Where our DFT code holds a lanthanide's 4f shell in the core, it uses pslibrary's PAW files with an added f projector. That projector was set by agreement with VASP, so a repeat in VASP isn't wholly independent.", "caveats": ["The learned potential treated Ho as Y. DFT has Ho with its 4f shell in the core, so the edges leave out any 4f levels.", "By our own rule, a cell is partly crystallised if its cations' strongest Bragg peak is over half a perfect crystal's. Glassy ones have 0.15 to 0.4 of it, and some lie between.", "The hybrid's gaps of these glasses can miss those of real films by about 2 eV either way. Silica's is 9.9 eV against a measured 8.9 (Afanas'ev and Stesmans, 2000), and MgO's barriers on GaN are 2.3 eV for holes and 0.1 for electrons, against a measured 1.2 and 2.8 (Supardan and colleagues, 2019)."], "quench_ps": 14.7, "partly_crystallised": false, "density_g_cm3": 5.819, "optical_permittivity_zz": 3.457, "gap_ev": {"r2scan": 2.887, "hse06": 4.004, "dielectric_dependent_pbe0": 5.127, "dielectric_dependent_pbe0_with_vibrations": 4.856}, "cations": {"Ga": {"anions_around": 4.297, "median_bond_angstrom": 1.873}, "Ho": {"anions_around": 6.778, "median_bond_angstrom": 2.309}}, "largest_force_left_ev_angstrom": 0.02, "structure_from_learned_potential": {"lattice_angstrom": [[11.405, 0.0, 0.0], [0.0, 11.405, 0.0], [0.0, 0.0, 11.405]], "sites_fractional": [["O", 0.6142, 0.8787, 0.175], ["O", 0.4975, 0.8218, 0.8613], ["O", 0.6626, 0.425, 0.2081], ["O", 0.9547, 0.5464, 0.611], ["Ga", 0.1864, 0.2566, 0.4993], ["O", 0.8021, 0.1228, 0.6424], ["O", 0.2603, 0.4317, 0.6695], ["Ga", 0.5395, 0.5275, 0.1927], ["Ga", 0.7699, 0.098, 0.797], ["Ga", 0.4402, 0.6768, 0.4237], ["O", 0.4999, 0.8412, 0.3881], ["Ga", 0.3506, 0.0919, 0.7507], ["Ga", 0.6982, 0.7481, 0.1232], ["O", 0.8435, 0.7809, 0.6142], ["Ga", 0.5701, 0.9582, 0.474], ["O", 0.0809, 0.7957, 0.5744], ["Ga", 0.6132, 0.8464, 0.7551], ["Ga", 0.6, 0.3054, 0.2961], ["Ga", 0.2994, 0.3386, 0.7948], ["Ga", 0.2415, 0.8537, 0.0143], ["O", 0.5591, 0.6614, 0.5428], ["O", 0.9087, 0.328, 0.7593], ["O", 0.6793, 0.9705, 0.8331], ["O", 0.8269, 0.3318, 0.5256], ["Ga", 0.0744, 0.3966, 0.2749], ["Ga", 0.2935, 0.5907, 0.6788], ["O", 0.812, 0.6551, 0.1779], ["O", 0.8192, 0.2962, 0.0374], ["O", 0.2188, 0.4689, 0.2773], ["O", 0.4351, 0.5897, 0.7611], ["O", 0.4733, 0.5264, 0.3474], ["Ga", 0.3563, 0.4115, 0.3329], ["O", 0.2066, 0.0973, 0.4867], ["Ho", 0.1937, 0.6396, 0.1761], ["Ho", 0.8799, 0.4909, 0.0985], ["O", 0.8994, 0.0337, 0.873], ["Ga", 0.1648, 0.9568, 0.5878], ["Ga", 0.7102, 0.7417, 0.5175], ["O", 0.445, 0.3081, 0.2444], ["O", 0.1624, 0.8296, 0.1568], ["O", 0.2607, 0.0132, 0.9922], ["O", 0.3677, 0.0082, 0.243], ["O", 0.9044, 0.9096, 0.1274], ["O", 0.4156, 0.4906, 0.0898], ["Ga", 0.7462, 0.1932, 0.488], ["Ho", 0.5396, 0.9619, 0.9872], ["O", 0.7775, 0.8251, 0.39], ["O", 0.232, 0.1906, 0.7999], ["O", 0.7052, 0.0423, 0.4383], ["O", 0.9461, 0.6819, 0.8205], ["Ho", 0.1016, 0.0317, 0.8435], ["Ga", 0.0458, 0.9228, 0.2059], ["Ga", 0.4231, 0.3293, 0.0713], ["Ho", 0.4388, 0.6598, 0.9542], ["O", 0.4061, 0.837, 0.0687], ["Ho", 0.8989, 0.6661, 0.3437], ["O", 0.4502, 0.0682, 0.4829], ["O", 0.6734, 0.6924, 0.7634], ["O", 0.6909, 0.4656, 0.6864], ["O", 0.6874, 0.2413, 0.829], ["Ga", 0.5769, 0.5843, 0.6841], ["Ga", 0.4617, 0.2274, 0.5271], ["O", 0.4277, 0.3513, 0.8911], ["Ga", 0.8088, 0.4838, 0.566], ["O", 0.5469, 0.226, 0.0307], ["O", 0.7211, 0.0455, 0.0501], ["O", 0.1791, 0.405, 0.8941], ["O", 0.0918, 0.6885, 0.3401], ["O", 0.2517, 0.8861, 0.4618], ["O", 0.4672, 0.0817, 0.8588], ["O", 0.336, 0.313, 0.464], ["O", 0.7825, 0.5113, 0.9188], ["O", 0.5754, 0.6503, 0.0955], ["Ga", 0.0944, 0.6839, 0.9101], ["Ga", 0.8329, 0.9393, 0.9838], ["Ga", 0.4423, 0.8466, 0.2287], ["Ga", 0.7691, 0.3854, 0.8147], ["O", 0.6008, 0.2765, 0.4594], ["O", 0.0817, 0.2936, 0.611], ["Ga", 0.9487, 0.2119, 0.0854], ["Ga", 0.5284, 0.23, 0.8587], ["O", 0.1082, 0.8485, 0.9106], ["Ga", 0.3178, 0.017, 0.3967], ["O", 0.264, 0.9651, 0.7155], ["Ga", 0.9329, 0.2329, 0.6139], ["O", 0.0299, 0.0191, 0.6533], ["O", 0.7662, 0.5941, 0.4622], ["O", 0.0589, 0.1693, 0.9796], ["Ga", 0.1836, 0.7397, 0.457], ["Ho", 0.0681, 0.4441, 0.7346], ["O", 0.9039, 0.1431, 0.219], ["Ga", 0.2639, 0.0853, 0.1344], ["O", 0.3547, 0.7151, 0.2819], ["O", 0.0435, 0.3493, 0.1188], ["Ho", 0.8857, 0.9532, 0.5317], ["O", 0.9473, 0.4877, 0.2829], ["O", 0.1287, 0.067, 0.2202], ["O", 0.2539, 0.685, 0.9842], ["O", 0.9793, 0.9558, 0.3534], ["Ga", 0.6963, 0.2055, 0.0868], ["O", 0.2834, 0.2431, 0.0874], ["O", 0.6719, 0.1734, 0.2434], ["O", 0.9166, 0.1447, 0.4655], ["Ga", 0.9784, 0.7019, 0.661], ["Ga", 0.1544, 0.2972, 0.0048], ["Ga", 0.7942, 0.6662, 0.868], ["O", 0.4406, 0.2215, 0.6847], ["O", 0.0389, 0.5992, 0.0417], ["O", 0.7585, 0.7901, 0.9728], ["Ho", 0.7682, 0.994, 0.253], ["O", 0.3048, 0.6489, 0.5243], ["O", 0.1521, 0.6294, 0.7539], ["O", 0.102, 0.2664, 0.3603], ["O", 0.6308, 0.8788, 0.5993], ["Ga", 0.0169, 0.1253, 0.3361]]}, "structure_after_r2scan": {"lattice_angstrom": [[11.359, -0.079, -0.051], [-0.079, 11.475, 0.111], [-0.051, 0.111, 11.315]], "sites_fractional": [["O", 0.6174, 0.8812, 0.172], ["O", 0.5, 0.817, 0.8607], ["O", 0.6669, 0.4273, 0.2075], ["O", 0.9539, 0.5479, 0.6093], ["Ga", 0.1881, 0.2554, 0.5045], ["O", 0.8031, 0.1261, 0.6427], ["O", 0.2603, 0.4318, 0.6669], ["Ga", 0.5429, 0.5271, 0.1899], ["Ga", 0.7692, 0.0984, 0.798], ["Ga", 0.4393, 0.6748, 0.4211], ["O", 0.5021, 0.8378, 0.3845], ["Ga", 0.3521, 0.0866, 0.7541], ["Ga", 0.6993, 0.7504, 0.1258], ["O", 0.8449, 0.7817, 0.6055], ["Ga", 0.5679, 0.957, 0.4701], ["O", 0.0884, 0.7906, 0.5809], ["Ga", 0.6135, 0.8439, 0.7518], ["Ga", 0.6025, 0.3031, 0.291], ["Ga", 0.2938, 0.3357, 0.7944], ["Ga", 0.2374, 0.856, 0.0146], ["O", 0.5582, 0.6592, 0.543], ["O", 0.9082, 0.3343, 0.7595], ["O", 0.671, 0.9745, 0.824], ["O", 0.8248, 0.3357, 0.5224], ["Ga", 0.0763, 0.3986, 0.277], ["Ga", 0.2956, 0.5896, 0.6809], ["O", 0.81, 0.6516, 0.1768], ["O", 0.8198, 0.3, 0.0349], ["O", 0.2217, 0.4721, 0.2778], ["O", 0.4366, 0.5898, 0.7662], ["O", 0.4745, 0.5286, 0.3444], ["Ga", 0.359, 0.4109, 0.3327], ["O", 0.2061, 0.0975, 0.4904], ["Ho", 0.184, 0.6433, 0.181], ["Ho", 0.8782, 0.4904, 0.1023], ["O", 0.9, 0.0304, 0.8711], ["Ga", 0.164, 0.9512, 0.5907], ["Ga", 0.7081, 0.7417, 0.5119], ["O", 0.4462, 0.3104, 0.2431], ["O", 0.1598, 0.8323, 0.1591], ["O", 0.2452, 0.0158, 0.9925], ["O", 0.3694, 0.0088, 0.2414], ["O", 0.9056, 0.9068, 0.1364], ["O", 0.4227, 0.489, 0.0812], ["Ga", 0.7478, 0.1933, 0.4834], ["Ho", 0.548, 0.9544, 0.983], ["O", 0.7737, 0.8242, 0.3808], ["O", 0.2316, 0.1867, 0.7887], ["O", 0.7065, 0.0408, 0.438], ["O", 0.9455, 0.6818, 0.819], ["Ho", 0.0999, 0.0323, 0.8432], ["Ga", 0.0484, 0.9233, 0.2175], ["Ga", 0.4253, 0.3297, 0.0659], ["Ho", 0.4333, 0.6612, 0.9571], ["O", 0.4039, 0.8441, 0.0657], ["Ho", 0.8957, 0.6671, 0.3433], ["O", 0.4491, 0.0651, 0.4771], ["O", 0.6765, 0.6931, 0.7626], ["O", 0.6904, 0.4659, 0.6902], ["O", 0.6889, 0.2399, 0.831], ["Ga", 0.5778, 0.584, 0.6877], ["Ga", 0.4644, 0.2202, 0.5251], ["O", 0.4265, 0.3465, 0.885], ["Ga", 0.8057, 0.4843, 0.5672], ["O", 0.5501, 0.2322, 0.0297], ["O", 0.7268, 0.0469, 0.0457], ["O", 0.1767, 0.4013, 0.8919], ["O", 0.0871, 0.6952, 0.3424], ["O", 0.2506, 0.8878, 0.4612], ["O", 0.4585, 0.0813, 0.8758], ["O", 0.3397, 0.3105, 0.4658], ["O", 0.7817, 0.513, 0.923], ["O", 0.5718, 0.657, 0.0977], ["Ga", 0.094, 0.6831, 0.9095], ["Ga", 0.8412, 0.9387, 0.9896], ["Ga", 0.4387, 0.8483, 0.2272], ["Ga", 0.77, 0.3857, 0.8215], ["O", 0.6025, 0.272, 0.4556], ["O", 0.0807, 0.296, 0.6121], ["Ga", 0.9475, 0.2138, 0.0832], ["Ga", 0.5277, 0.2263, 0.8562], ["O", 0.1052, 0.8474, 0.9084], ["Ga", 0.3106, 0.0204, 0.3928], ["O", 0.2636, 0.9611, 0.72], ["Ga", 0.9296, 0.2404, 0.6134], ["O", 0.0283, 0.0113, 0.6534], ["O", 0.7637, 0.5944, 0.4606], ["O", 0.0566, 0.1717, 0.9772], ["Ga", 0.1847, 0.7406, 0.4589], ["Ho", 0.0687, 0.4459, 0.7313], ["O", 0.9074, 0.1387, 0.2168], ["Ga", 0.2648, 0.0855, 0.1328], ["O", 0.3493, 0.716, 0.2804], ["O", 0.0429, 0.3497, 0.1211], ["Ho", 0.8813, 0.9584, 0.5346], ["O", 0.9526, 0.4931, 0.2844], ["O", 0.1368, 0.0656, 0.2322], ["O", 0.251, 0.6872, 0.9919], ["O", 0.9794, 0.959, 0.3626], ["Ga", 0.6981, 0.2039, 0.0827], ["O", 0.2844, 0.2431, 0.087], ["O", 0.6756, 0.1731, 0.2415], ["O", 0.9152, 0.15, 0.4645], ["Ga", 0.9754, 0.7022, 0.6586], ["Ga", 0.1528, 0.298, 0.0087], ["Ga", 0.795, 0.6678, 0.8719], ["O", 0.4544, 0.2054, 0.6845], ["O", 0.0351, 0.5987, 0.0428], ["O", 0.76, 0.7939, 0.9725], ["Ho", 0.7674, 0.9934, 0.2538], ["O", 0.3056, 0.6488, 0.5247], ["O", 0.1562, 0.624, 0.7592], ["O", 0.1038, 0.2681, 0.3628], ["O", 0.632, 0.876, 0.5946], ["Ga", 0.0187, 0.1271, 0.339]]}, "run_times": ["r²SCAN and HSE06 on the channel's crystal in our DFT code (4 atoms): 11 s on 16 vCPUs (Intel Xeon).", "melt, quench and vibrations of the glass with PET-MAD, 6 runs (115 atoms): 1,730 to 2,681 s each on 4 vCPUs (AMD EPYC).", "r²SCAN relaxation of the glass in our DFT code, 6 runs (115 atoms): 119 to 554 s each on 16 vCPUs (AMD EPYC, Intel Xeon).", "levels of the glass in our DFT code, once with HSE06 and twice with dielectric-dependent PBE0, 6 runs (115 atoms): 559 to 758 s each on 16 vCPUs (Intel Xeon).", "melt and quench of the insulator on the channel with PET-MAD, 10 runs (302 atoms): 1,164 to 4,135 s each on 16 vCPUs (AMD EPYC).", "r²SCAN relaxation of the stack in our DFT code, 10 runs (392 atoms): 385 to 865 s each on 16 vCPUs (AMD EPYC, Intel Xeon)."]}